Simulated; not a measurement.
{"what": "Modifying a surface, as before an etch: added HBr, on bare α-Al₂O₃(0001)", "coverage": "10 HBr molecules in the cell, which is 7.3 per nm², or 10/7 for each (1×1) cell of the unreconstructed face", "series": "The coverage changes, through 1, 4, 7, 10 and 14 in the cell.", "method": "Plane-wave PAW DFT in our DFT code, with a smooth cutoff centred on 570 eV, a Γ-centred 2×2 mesh, a dipole correction, and Gaussian smearing of 0.02 eV, extrapolated to zero. Slabs and gases were relaxed in r²SCAN+rVV10. RPBE, rev-vdW-DF2 and HSE06 are single points on the r²SCAN+rVV10 structures and lattice, and of those only rev-vdW-DF2 has dispersion. The cell keeps the untreated lattice, so a modified layer can be strained. Energies have no zero-point, thermal or spin–orbit terms, and none is a barrier. Each slab's energy had a search for lower electronic states, spin-polarised ones included (a lighter one in HSE06). Each gas is the lowest of a few shapes, in each functional's own lowest spin, which needn't be the measured ground state.", "starting_surface": "Al₅₆O₈₄, over 137.0 Å². The slab was cut from the bulk crystal, with 4 Al–O₃–Al layers, of which the lowest is held. Its back is bare and relaxed.", "search": "Basin hopping with short anneals, on the learned potentials PET-MAD-XS and PET-MAD-S (1.6), which have no spin, tried 11,674 structures, with the added atoms on the surface, in its bonds and beneath it. From the lowest, 200 more were tried on another learned potential. The lowest structures at a neighbouring coverage (after a further search) and with other added elements were also tried here, first on a learned potential. The structure shown was missed by this coverage's own search, and made from the lowest with another element in the added one's place. The surface's own atoms could move, but none was added or lost. A structure didn't count if a molecule had come off (but for a hydride that hydrogen bonds hold), if two like added atoms had bonded, if one lay among the held atoms, or if it stood over 6 Å above the starting top. DFT calculated 21 of them and relaxed 19, with PET-MAD-S choosing the optimiser's steps. The lowest in this cell needn't be the real surface's form, nor one that it can reach.", "known_errors": "This surface's values haven't been checked against measurements. On elemental metals, r²SCAN+rVV10 overbound 14 measured adatoms by a mean 12% of their bonds (0.41 eV), and RPBE erred by 5%. Against nine measured enthalpies of reactions among main-group gases, the bare electronic energies were off by a mean 2% (0.16 eV) in r²SCAN+rVV10, 8% in RPBE, 5% in rev-vdW-DF2 and 2% in HSE06. Against four of tungsten's fluorides, which also lack spin–orbit coupling, r²SCAN+rVV10 overbound by a mean 7% (0.9 eV). Removal energies haven't been checked against measurements, and aren't etch rates. They can jump by several eV between coverages, with how well the hole heals. Of about 1,600 whose remaining atoms another calculation also reached, a fifth were over 10% lower with the rest in its lowest known form. RPBE's removal energies can be far below the others'. In one test each on Si, TiN and HfO₂, relaxing the slabs in RPBE at its own volume raised them by 1, 5 and 19% (up to 0.65 eV), which closed under a fifth of that difference. A second search, twice as hard and from another seed, ended over 0.05 eV a cell above or below the first in 3 of 78 plain overlayers, and in 33 of 76 rebuilt layers. Those 33 differed by a median 3% of the mean reaction energy (0.04 eV), and four by over 10%. On the same structures and one k-point, VASP differed from our DFT code by a mean 0.7% in both 173 reaction energies (0.01 eV) and 100 removal energies (0.03 eV). Lower structures can still have been missed. A rebuilt layer's shift of levels depends on the structure that its search ended in, which all the methods share. In 76 such layers a second search moved it by a mean 22% (0.24 eV) in r²SCAN+rVV10, and by up to 2 eV, with a change of sign. It moved 78 plain overlayers' shifts by a mean 4%, and seven of those by 0.05 to 0.5 eV.", "lowest_structure_in_r²SCAN+rVV10": "Back bonds broken in the cell: 3. Added atoms that lie beneath a neighbour, other than H on N, O or a halogen: 2. Atoms other than H, N, O, S and halogens that lie over 1.2 Å from the starting places that they best match: 1 Al (up to 5.7 Å; 1 lifted by over 1.5 Å, and at most 4.4). Still whole: 1 of the 10 HBr.", "reaction_energies_eV (negative is downhill)": [{"reaction": "HBr(g) → HBr(surface, split or whole)", "mean_from_the_starting_surface": {"r²SCAN+rVV10": -1.58, "RPBE": -1.09, "rev-vdW-DF2": -1.44, "HSE06": -1.33}, "methods_on_its_sign": "they agree", "mean_from_7_to_10_in_the_cell": {"r²SCAN+rVV10": -0.34, "RPBE": 0.03, "rev-vdW-DF2": -0.28, "HSE06": -0.17}}], "taking_off_an_atom": {"about": "The energy to take one atom of the surface into the gas, alone or with ligands from within 5 Å. PET-MAD-S ranked up to 12 unlike atoms that have enough within that reach, mostly with only their own and the nearest others, and DFT relaxed what the easiest of those left behind. That had no further search, so each value is an upper bound on its reaction's energy in this cell. A lone atom was taken from a modified site. Bonds and moves are net changes, since a like atom can drop into the hole. Only these products were tried.", "from_this_surface": [{"leaves_as": "AlBr₃(g)", "its_unpaired_electrons_in_r²SCAN+rVV10": 0, "energy_eV": {"r²SCAN+rVV10": 1.04, "RPBE": -0.11, "rev-vdW-DF2": 0.89, "HSE06": 0.41}, "methods_on_the_sign": "they disagree, though the two with dispersion agree", "bonds_cut": {"Al–Br": 1}, "its_ligands": "It had 3 of its 3 ligands already.", "atoms_tried": 4, "largest_move_of_the_rest_Å": 0.87}, {"leaves_as": "H₂O(g)", "its_unpaired_electrons_in_r²SCAN+rVV10": 0, "energy_eV": {"r²SCAN+rVV10": 2.24, "RPBE": 1.5, "rev-vdW-DF2": 2.02, "HSE06": 1.99}, "methods_on_the_sign": "they agree", "bonds_cut": {"Al–O": 2, "O–H": 1}, "its_ligands": "It had 1 of its 2 ligands, and took 1 from other atoms.", "atoms_tried": 12, "largest_move_of_the_rest_Å": 1.58}]}, "the_modified_layer": {"about": "All in r²SCAN+rVV10, as means over each group. For the surface's own atoms, two numbers are the values before and after the modification. Bonds are judged by distance. A back bond joins two of the starting surface's atoms, other than H and terminal groups, and counts as broken once it's 25% longer or another atom has gone into it. ICOHP (more negative for a stronger covalent bond, and not a bond energy) and the bond order ICOBI come from our DFT code's own, still provisional projection, and compare only between bonds of the same elements. Bader's charges are left out where their basins are in doubt. Löwdin's depend on the projection, and show only trends.", "added_atoms": [{"atoms": "7 Br, bonded to 1 Al", "height_over_those_Å": 1.92, "Bader_charge_e": -0.78, "Löwdin_charge_e": -0.23, "Br–Al": {"length_Å": 2.253, "ICOHP_eV": -7.18, "ICOBI": 0.96}}, {"atoms": "1 Br, bonded to 1 Al, with at least one of those over 0.6 Å above it", "height_over_those_Å": -1.49, "Bader_charge_e": -0.77, "Löwdin_charge_e": -0.26, "Br–Al": {"length_Å": 2.341, "ICOHP_eV": -5.52, "ICOBI": 0.72}}, {"atoms": "1 Br, bonded to 1 H", "height_over_those_Å": -0.02, "Bader_charge_e": -0.23, "Löwdin_charge_e": -0.12, "Br–H": {"length_Å": 1.457, "ICOHP_eV": -6.48, "ICOBI": 0.83}}, {"atoms": "1 Br, bonded to 2 Al, with at least one of those over 0.6 Å above it", "height_over_those_Å": 0.35, "Bader_charge_e": -0.82, "Löwdin_charge_e": -0.06, "Br–Al": {"length_Å": 2.423, "range_Å": [2.36, 2.49], "ICOHP_eV": -4.91, "ICOBI": 0.62}}, {"atoms": "9 H, bonded to 1 O", "height_over_those_Å": 0.74, "Bader_charge_e": 0.62, "Löwdin_charge_e": 0.41, "H–O": {"length_Å": 0.975, "ICOHP_eV": -9.06, "ICOBI": 0.75}}, {"atoms": "1 H, bonded to 1 Br", "height_over_those_Å": 0.02, "Bader_charge_e": 0.2, "Löwdin_charge_e": 0.17, "H–Br": {"length_Å": 1.457, "ICOHP_eV": -6.48, "ICOBI": 0.83}}], "lowest_and_highest_added_atom_over_the_starting_top_Å": [-0.13, 5.59], "mean_distance_to_the_nearest_like_added_atom_Å": {"H": 2.57, "Br": 3.75}, "the_surface's_atoms": [{"atoms": "6 Al, bonded to 1 Br of the added atoms", "rise_Å": 0.52, "Bader_charge_e": [2.55, 2.54], "change_of_Löwdin_charge_e": -0.28, "back_bonds_an_atom": {"before": 3.0, "kept": 3.0}, "kept_back_bonds": {"to": "O", "length_Å": [1.687, 1.777], "ICOHP_eV": [-6.94, -5.73], "ICOBI": [0.701, 0.543]}}, {"atoms": "1 lifted Al, bonded to 4 Br of the added atoms", "rise_Å": 4.36, "Bader_charge_e": [2.55, 2.37], "change_of_Löwdin_charge_e": -0.75, "back_bonds_an_atom": {"before": 3.0, "kept": 0.0, "broken": 3.0}}, {"atoms": "9 O, bonded to 1 H of the added atoms", "rise_Å": 0.07, "Bader_charge_e": [-1.71, -1.52], "change_of_Löwdin_charge_e": 0.14, "back_bonds_an_atom": {"before": 3.0, "kept": 2.7, "broken": 0.3}, "kept_back_bonds": {"to": "Al", "length_Å": [1.804, 1.942], "ICOHP_eV": [-5.69, -4.31], "ICOBI": [0.494, 0.364]}}], "broken_back_bonds_in_the_cell": 3, "held_by_hydrogen_bonds_alone": {"HBr": 1}}, "levels_eV": {"about": "The edges are the highest filled and lowest empty levels on the mesh, from the vacuum over the top face. The whole slab's are often states of its untreated back, so the upper half's take only levels with a third or more of their weight above about the starting slab's middle, and can jump by 1 eV or more as a level crosses that share. They are a thin slab's, which may be surface states, and aren't the bulk's ionisation energy or electron affinity.", "edges": {"r²SCAN+rVV10": {"before": {"whole_slab": [-6.65, -1.29], "upper_half": [-6.65, -1.29]}, "after": {"whole_slab": [-7.6, -3.56], "upper_half": [-7.6, -2.6]}}, "HSE06": {"before": {"whole_slab": [-7.37, -1.19], "upper_half": [-7.37, -1.19]}, "after": {"whole_slab": [-8.13, -3.55], "upper_half": [-8.13, -2.4]}}}, "rise_of_the_vacuum_level_over_the_held_atoms'_potential": {"r²SCAN+rVV10": 2.37, "RPBE": 2.33, "rev-vdW-DF2": 2.17, "HSE06": 2.44}}, "other_structures": {"others_that_r²SCAN+rVV10_relaxed_to_within_0.01_to_0.2_eV_a_cell": 0, "some_with_other_sites_or_bonds (which needn't be the next lowest)": [{"r²SCAN+rVV10_energy_above_this_one_eV_a_cell": 1.26, "added_atoms": "8 Br bonded to 1 Al; 8 H bonded to 1 O; 2 Br bonded to 1 H; 2 H bonded to 1 Br. Broken bonds of the surface's own: 0."}]}, "structure": {"about": "Relaxed in r²SCAN+rVV10, in Cartesian Å, and without its 63 deepest atoms.", "cell": [[12.576, 0.0, 0.0], [-6.288, 10.891, 0.0], [0.0, 0.0, 26.0]], "added": ["Br 9.24 2.13 14.36", "Br 7.06 5.29 14.15", "H -3.19 9.97 11.89", "Br -2.05 10.89 11.87", "Br 6.61 2.39 11.63", "Br 0.85 2.68 11.55", "Br -4.86 8.57 11.54", "Br 9.63 4.55 11.53", "Br -0.12 7.29 11.53", "Br 3.69 10.45 11.52", "Br 4.35 5.73 11.51", "H 7.34 2.85 9.62", "H 4.00 0.09 9.55", "H -2.53 7.79 9.53", "H 11.67 1.38 9.53", "H 5.21 2.92 9.52", "H 5.43 9.39 9.51", "H 2.75 4.61 9.50", "H -0.13 9.42 9.49", "H 6.05 0.77 8.63"], "others": ["Al 8.01 3.54 13.12", "Al 0.99 2.67 9.31", "Al 3.39 10.42 9.29", "Al 0.07 7.06 9.29", "Al 4.65 5.86 9.29", "Al -4.62 8.83 9.28", "Al 9.16 4.27 9.24", "O -2.94 8.26 8.79", "O 7.80 3.12 8.78", "O -0.36 1.53 8.74", "O -0.29 8.84 8.73", "O 5.09 9.84 8.72", "O 3.29 4.68 8.70", "O -4.79 10.42 8.62", "O 2.45 2.03 8.61", "O -2.16 10.87 8.59", "O 5.17 2.69 8.59", "O 6.96 0.42 8.58", "O 6.07 5.14 8.58", "O 8.76 5.80 8.57", "O -2.01 3.55 8.56", "O 0.70 4.21 8.56", "O 9.62 1.10 8.56", "O -1.27 6.21 8.56", "O 1.57 6.64 8.55", "O 2.27 9.34 8.55", "O 4.26 7.36 8.54", "O 6.79 7.81 8.52", "Al 2.70 7.78 7.77", "Al 7.22 6.24 7.75", "Al -0.85 4.64 7.74", "Al 3.60 3.06 7.73", "Al 8.09 1.55 7.72", "Al -1.79 9.35 7.71", "Al -6.26 10.87 7.71", "Al 2.68 0.53 7.51", "Al 10.72 2.10 7.40", "Al 6.25 3.71 7.39", "Al 1.77 5.22 7.36", "Al -2.66 6.65 7.36", "Al 0.96 9.87 7.34", "Al 5.38 8.21 7.34", "O -1.52 7.90 6.52", "O -3.19 9.80 6.52", "O 11.20 0.48 6.51", "O 6.70 2.08 6.51", "O 1.10 0.97 6.51", "O -0.67 10.28 6.49", "O 3.87 1.66 6.48", "O 4.68 4.08 6.48", "O 9.17 2.54 6.47", "O 7.48 4.77 6.47", "O -0.62 3.19 6.46", "O 8.34 7.18 6.46", "O 2.23 3.61 6.46", "O 6.53 9.45 6.46", "O 1.29 8.27 6.45", "O 3.82 8.75 6.44", "O 2.97 6.33 6.44", "O 0.21 5.61 6.42", "O -2.27 5.12 6.42", "O 8.36 0.13 6.42", "O 5.82 6.69 6.41", "Al 5.39 1.05 5.64", "Al 0.91 2.59 5.62", "Al -4.49 8.81 5.62", "Al 0.00 7.26 5.60", "Al 3.61 10.38 5.60", "Al 4.48 5.70 5.59", "Al 8.98 4.15 5.59", "Al 2.70 7.78 5.16", "Al 3.59 3.11 5.16", "Al 7.19 6.22 5.15", "Al -1.80 9.34 5.15", "Al 0.00 0.00 5.15", "Al -0.90 4.66 5.15", "Al 8.08 1.56 5.15"]}, "run_times": ["r²SCAN+rVV10 relaxation of the starting surface in our DFT code, with other functionals' single points (140 atoms): 652 s on 16 vCPUs (AMD EPYC).", "r²SCAN+rVV10 relaxations of a gas in our DFT code, with other functionals' single points, 3 runs (2 to 4 atoms): 55 to 800 s each on 8 vCPUs (AMD EPYC).", "relaxations with the treatment undone, on the learned potential PET-MAD-S (1.6): 120 s on 16 vCPUs (AMD EPYC 9755).", "HSE06 single points in our DFT code, from r²SCAN+rVV10's states (140 atoms): 32 s on one H200.", "basin hopping on the learned potentials PET-MAD-XS and PET-MAD-S (1.6), 5 runs (160 atoms): 7,091 to 13,552 s each on 16 vCPUs (AMD EPYC, Intel Xeon).", "basin hopping on the learned potentials PET-MAD-XS and PET-MAD-S (1.6) (160 atoms): 9,235 s on 32 vCPUs (AMD EPYC).", "random changes to structures, with no calculation: 13 s on 4 vCPUs (AMD EPYC).", "relaxations with a learned potential, and not DFT, 7 runs (160 atoms): 3 to 36 s each on one shared H100.", "r²SCAN+rVV10 relaxations of a coverage's candidates in our DFT code, with other functionals' single points, 2 runs (160 atoms): 817 to 3,394 s each on 16 vCPUs (AMD EPYC, AMD EPYC 9755).", "r²SCAN+rVV10 relaxations of the surfaces that products leave behind, in our DFT code, with other functionals' single points (157 atoms): 1,676 s on 16 vCPUs (Intel Xeon 6975P-C).", "HSE06 single points in our DFT code, from r²SCAN+rVV10's states (160 atoms): 86 s on one H100."]}